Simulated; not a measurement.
{"series": "On fluorides and fluorinated surfaces, HBr hands one Br to a metal atom, and leaves with one of the surface's halogen atoms", "what_changes": "the surface", "about": "These values are gathered from the members' own records, and the series may have further members that aren't given here. A pair of members is compared in the methods that have both. The methods disagree on it if two put it in opposite orders, each by more than any stated margin, and it's otherwise too close to tell if one is within that margin. Signs are counted likewise. A percentage is null where the mean size is within the margin. Agreement between methods doesn't show that they're right.", "quantities": [{"quantity": "the barrier from the lowest earlier minimum on the surface to the saddle, in eV", "methods_and_checks": [{"for": ["CaF₂(111)", "GaF₃(01-12) at its fivefold site", "HfF₄(100)", "InF₃(01-12)", "LaF₃(0001)", "LiF(100)", "MgF₂(110)", "ScF₃(100) at its fivefold site", "ZnF₂(110)", "amorphous AlOF", "amorphous Al₂O₃ with 7.2 F per nm²", "amorphous HfF₄", "amorphous HfO₂ with 6.7 F per nm²", "fluorinated bixbyite In₂O₃(111), with 3.4 F per nm²", "fluorinated monoclinic HfO₂(-111), with 18.3 F per nm²", "fluorinated monoclinic ZrO₂(-111), with 18.0 F per nm²", "fluorinated rutile SnO₂(110), with 9.3 F per nm²", "fluorinated wurtzite ZnO(10-10), with 11.9 F per nm²", "fluorinated α-Al₂O₃(0001), with 10.2 F per nm²", "fluorinated α-Al₂O₃(0001), with 15.3 F per nm²", "fluorinated β-Ga₂O₃(010), with 11.6 F per nm²", "α-AlF₃(01-12) at its fivefold site", "α-AlF₃(01-12) at its sixfold site", "α-AlF₃(01-12) with one added AlF₃ unit", "β-ZrF₄(100)", "β-ZrF₄(100) with one added ZrF₄ unit"], "about": "A model of a step in thermal atomic layer etching. Materials and reagents are varied systematically, so this pair needn't be a known or workable etch. A star marks what is bound to the surface. Each gas is the one written molecule, though some would condense or form dimers, as those of Al and Ga do strongly. Plane-wave PAW DFT on slabs in the DFT code, with no zero-point terms. A learned potential proposed the structures, r²SCAN+rVV10 converged them, and any other method is a single point on those. This sort missed our check against the temperatures at which chlorosilanes begin to exchange Cl for F on fluoride powders, which tests only an order. Over 14 cases, the path's highest point over the free reagent in r²SCAN+rVV10 put 16 of 22 like pairs (73%) in the measured order, where the mark was 75% and chance gives 50%. No other reagent or sort of surface was tested. Si(CH₃)₄, which doesn't react, lay above SiCl₄ on 5 of the 5 fluorides that have both values, where the mark was 5 of 6. No single step's measured barrier was found. RPBE has no dispersion term, so can put a state that dispersion binds, as it does a large adsorbed molecule, far too high. The methods' agreement is therefore also counted without it. A search with twice the effort and another seed led DFT to a highest saddle or a product over 0.1 eV lower in 8 of 28 repeated cases (by up to 1.19 eV), and to another sort of outcome in 3. On bare oxides alone, it found a lower one in 4 of 7. "}, {"for": ["amorphous SiO₂ with 4.1 F per nm²", "α-cristobalite SiO₂(101) with 4.9 F per nm²", "β-Si₃N₄(0001) with 6.0 F and 6.0 NH per nm²"], "about": "A model of a step in thermal atomic layer etching. Materials and reagents are varied systematically, so this pair needn't be a known or workable etch. A star marks what is bound to the surface. Each gas is the one written molecule, though some would condense or form dimers, as those of Al and Ga do strongly. Plane-wave PAW DFT on slabs in the DFT code, with no zero-point terms. A learned potential proposed the structures, r²SCAN+rVV10 converged them, and any other method is a single point on those. This sort missed our check against the temperatures at which chlorosilanes begin to exchange Cl for F on fluoride powders, which tests only an order. Over 14 cases, the path's highest point over the free reagent in r²SCAN+rVV10 put 16 of 22 like pairs (73%) in the measured order, where the mark was 75% and chance gives 50%. No other reagent or sort of surface was tested. Si(CH₃)₄, which doesn't react, lay above SiCl₄ on 5 of the 5 fluorides that have both values, where the mark was 5 of 6. No single step's measured barrier was found. RPBE has no dispersion term, so can put a state that dispersion binds, as it does a large adsorbed molecule, far too high. The methods' agreement is therefore also counted without it. A value “on a cluster” is a hybrid's on the slab, corrected to the named method on a cluster that is cut from it, and so isn't independent of that hybrid's. A search with twice the effort and another seed led DFT to a highest saddle or a product over 0.1 eV lower in 8 of 28 repeated cases (by up to 1.19 eV), and to another sort of outcome in 3. On bare oxides alone, it found a lower one in 4 of 7. "}], "members": [{"member": "CaF₂(111)", "note": "F* + HBr → Br* + HF. H goes to a bridging F of the same Ca atom. Another pose relaxed to a reacted state, so there may be an easier way. The H–F bond is already made at the path's start, and its forming may have a barrier. In r²SCAN+rVV10 this path's own products lie 0.1 eV above the saddle. Its own record lists a doubt. Its path starts with one bond already parted, for which no saddle was located.", "r²SCAN+rVV10": 0.07, "HSE06-D3(BJ)": 0.06, "rev-vdW-DF2": 0.1, "RPBE": 0.11, "ωB97M-V": 0.05}, {"member": "GaF₃(01-12) at its fivefold site", "note": "F* + HBr → Br* + HF. H goes to a terminal F that isn't bonded to that Ga atom. The H–F bond is already made at the path's start, and its forming may have a barrier. In r²SCAN+rVV10 this path's own products lie 0.1 eV above the saddle. Its own record lists a doubt. Its path starts with one bond already parted, for which no saddle was located.", "r²SCAN+rVV10": 0.82, "HSE06-D3(BJ)": 0.77, "rev-vdW-DF2": 0.71, "RPBE": 0.66, "ωB97M-V": 0.69}, {"member": "HfF₄(100)", "note": "F* + HBr → Br* + HF. H goes to a terminal F of the same Hf atom. In r²SCAN+rVV10 this path's own products lie 0.3 eV above the saddle. In r²SCAN+rVV10 another proposed path, which wasn't followed, has a saddle 0.2 eV lower. Its own record lists a doubt.", "r²SCAN+rVV10": 0.6, "HSE06-D3(BJ)": 0.59, "rev-vdW-DF2": 0.54, "RPBE": 0.32, "ωB97M-V": 0.68}, {"member": "InF₃(01-12)", "note": "F* + HBr → Br* + HF. H goes to a bridging F of the same In atom.", "r²SCAN+rVV10": 0.12, "HSE06-D3(BJ)": 0.11, "rev-vdW-DF2": 0.09, "RPBE": 0.07, "ωB97M-V": 0.17}, {"member": "LaF₃(0001)", "note": "F* + HBr → Br* + HF. H goes to a bridging F of the same La atom. In r²SCAN+rVV10 this path's own products lie 0.2 eV above the saddle.", "r²SCAN+rVV10": 0.06, "HSE06-D3(BJ)": 0.05, "rev-vdW-DF2": 0.13, "RPBE": 0.18, "ωB97M-V": 0.06}, {"member": "LiF(100)", "note": "F* + HBr → Br* + HF. H goes to a bridging F of the same Li atom. A learned potential found a lower route with no saddle. A second try's path, which wasn't taken, has its top 0.2 eV lower in r²SCAN+rVV10, so there may be an easier way. Its own record lists a doubt. Its saddle is very loose, or another motion's.", "r²SCAN+rVV10": 0.78, "HSE06-D3(BJ)": 0.68, "rev-vdW-DF2": 0.76, "RPBE": 0.62, "ωB97M-V": 0.76}, {"member": "MgF₂(110)", "note": "F* + HBr → Br* + HF. H goes to a bridging F that isn't bonded to that Mg atom. Once the gas had left, the ligand moved to another atom. The path rises with no saddle."}, {"member": "ScF₃(100) at its fivefold site", "note": "F* + HBr → Br* + HF. H goes to a terminal F that isn't bonded to that Sc atom. The H–F bond is already made at the path's start, and its forming may have a barrier. In r²SCAN+rVV10 this path's own products lie 0.3 eV above the saddle. Its path's highest saddle is another motion's."}, {"member": "ZnF₂(110)", "note": "F* + HBr → Br* + HF. H goes to a bridging F that isn't bonded to that Zn atom. No saddle was found on its path, and the barrier is unknown."}, {"member": "amorphous AlOF", "note": "F* + HBr → Br* + HF. H goes to a bridging F of the same Al atom. In r²SCAN+rVV10 this path's own products lie 0.2 eV above the saddle. No path was converged up to one of its minima, so a higher saddle may lie there. Its starting surface lies 0.2 eV above its lowest form. Its own record lists a doubt. It counts from the gas bound at another site.", "r²SCAN+rVV10": 0.81, "HSE06-D3(BJ)": 0.79, "rev-vdW-DF2": 0.73, "RPBE": 0.63, "ωB97M-V": 0.77}, {"member": "amorphous Al₂O₃ with 7.2 F per nm²", "note": "F* + HBr → Br* + HF. H goes to a terminal F of the same Al atom. It's on the prepared surface, which can rebuild to a lower form. Its own record lists a doubt. It counts from the gas bound at another site.", "r²SCAN+rVV10": 0.76, "HSE06-D3(BJ)": 0.76, "rev-vdW-DF2": 0.75, "RPBE": 0.67, "ωB97M-V": 0.9}, {"member": "amorphous HfF₄", "note": "F* + HBr → Br* + HF. H goes to a terminal F of the same Hf atom. In r²SCAN+rVV10 this path's own products lie 0.5 eV above the saddle. Its own record lists a doubt.", "r²SCAN+rVV10": 0.24, "HSE06-D3(BJ)": 0.25, "rev-vdW-DF2": 0.22, "RPBE": 0.18, "ωB97M-V": 0.36}, {"member": "amorphous HfO₂ with 6.7 F per nm²", "note": "F* + HBr → Br* + HF. H goes to a bridging F that isn't bonded to that Hf atom. The whole face can rebuild to a lower form. The path rises with no saddle."}, {"member": "amorphous SiO₂ with 4.1 F per nm²", "note": "F* + HBr → Br* + HF. H goes to a terminal F of the same Si atom. It's on the prepared surface, which can rebuild to a lower form. Its own record lists a doubt.", "r²SCAN+rVV10": 1.9, "CCSD(T) on a cluster": 2.22, "HSE06-D3(BJ)": 1.94, "rev-vdW-DF2": 1.8, "RPBE": 1.64, "ωB97M-V": 2.05}, {"member": "fluorinated bixbyite In₂O₃(111), with 3.4 F per nm²", "note": "F* + HBr → Br* + HF. H goes to a bridging F of the same In atom. Another pose relaxed to a reacted state, so there may be an easier way. Its own record lists a doubt. It counts from the gas bound at another site.", "r²SCAN+rVV10": 0.66, "HSE06-D3(BJ)": 0.67, "rev-vdW-DF2": 0.66, "RPBE": 0.73, "ωB97M-V": 0.77}, {"member": "fluorinated monoclinic HfO₂(-111), with 18.3 F per nm²", "note": "F* + HBr → Br* + HF. H goes to a bridging F that isn't bonded to that Hf atom. A learned potential found a lower route with no saddle. The path also pulls the metal atom from its site. In r²SCAN+rVV10 this path's own products lie 0.5 eV above the saddle. No path was converged up to one of its minima, so a higher saddle may lie there. Other bonds have also changed by the path's end. In r²SCAN+rVV10 another proposed path, which wasn't followed, has a saddle 0.3 eV lower. It's on the prepared surface, which can rebuild to a lower form. Only a part of the step has a saddle."}, {"member": "fluorinated monoclinic ZrO₂(-111), with 18.0 F per nm²", "note": "F* + HBr → Br* + HF. H goes to a terminal F that isn't bonded to that Zr atom. Once the gas had left, the ligand moved to another atom. It's on the prepared surface, which can rebuild to a lower form. The path rises with no saddle."}, {"member": "fluorinated rutile SnO₂(110), with 9.3 F per nm²", "note": "F* + HBr → Br* + HF. H goes to a terminal F of the same Sn atom. Its own record lists a doubt.", "r²SCAN+rVV10": 0.84, "HSE06-D3(BJ)": 0.94, "rev-vdW-DF2": 0.83, "RPBE": 1.09}, {"member": "fluorinated wurtzite ZnO(10-10), with 11.9 F per nm²", "note": "F* + HBr → Br* + HF. H goes to a bridging F of the same Zn atom. The H–F bond is already made at the path's start, and its forming may have a barrier. It's on the prepared surface, which can rebuild to a lower form. Only a later part of the step has a saddle."}, {"member": "fluorinated α-Al₂O₃(0001), with 10.2 F per nm²", "note": "F* + HBr → Br* + HF. H goes to a terminal F of the same Al atom. It's on the prepared surface, which can rebuild to a lower form. No path was found."}, {"member": "fluorinated α-Al₂O₃(0001), with 15.3 F per nm²", "note": "F* + HBr → Br* + HF. H goes to a bridging F of the same Al atom. A learned potential found a lower route with no saddle. Its own record lists a doubt.", "r²SCAN+rVV10": 3.45, "HSE06-D3(BJ)": 3.38, "rev-vdW-DF2": 3.42, "RPBE": 3.73, "ωB97M-V": 3.49}, {"member": "fluorinated β-Ga₂O₃(010), with 11.6 F per nm²", "note": "F* + HBr → Br* + HF. H goes to a bridging F of the same Ga atom. It's on the prepared surface, which can rebuild to a lower form. Its own record lists a doubt. It counts from the gas bound at another site.", "r²SCAN+rVV10": 0.12, "HSE06-D3(BJ)": 0.09, "rev-vdW-DF2": 0.12, "RPBE": 0.14, "ωB97M-V": 0.16}, {"member": "α-AlF₃(01-12) at its fivefold site", "note": "F* + HBr → Br* + HF. H goes to a terminal F that isn't bonded to that Al atom. Once the gas had left, the ligand moved to another atom. The path rises with no saddle."}, {"member": "α-AlF₃(01-12) at its sixfold site", "note": "F* + HBr → Br* + HF. H goes to a bridging F of the same Al atom. The path starts after a move of one of the surface's F, whose barrier is unknown. In r²SCAN+rVV10 this path's own products lie 0.1 eV above the saddle. In r²SCAN+rVV10 another proposed path, which wasn't followed, has a saddle 0.5 eV lower. Its own record lists a doubt.", "r²SCAN+rVV10": 1.25, "HSE06-D3(BJ)": 1.19, "rev-vdW-DF2": 1.18, "RPBE": 1.08, "ωB97M-V": 1.12}, {"member": "α-AlF₃(01-12) with one added AlF₃ unit", "note": "F* + HBr → Br* + HF. H goes to a terminal F of the same Al atom. Its own record lists a doubt. It counts from the gas bound at another site.", "r²SCAN+rVV10": 1.58, "HSE06-D3(BJ)": 1.54, "rev-vdW-DF2": 1.45, "RPBE": 1.13, "ωB97M-V": 1.56}, {"member": "α-cristobalite SiO₂(101) with 4.9 F per nm²", "note": "F* + HBr → Br* + HF. H goes to a terminal F of the same Si atom.", "r²SCAN+rVV10": 1.81, "CCSD(T) on a cluster": 2.12, "HSE06-D3(BJ)": 1.85, "rev-vdW-DF2": 1.71, "RPBE": 1.8, "ωB97M-V": 1.95}, {"member": "β-Si₃N₄(0001) with 6.0 F and 6.0 NH per nm²", "note": "F* + HBr → Br* + HF. H goes to a terminal F of the same Si atom. Its own record lists a doubt.", "r²SCAN+rVV10": 2.11, "CCSD(T) on a cluster": 2.4, "HSE06-D3(BJ)": 2.15, "rev-vdW-DF2": 1.99, "RPBE": 2.16, "ωB97M-V": 2.23}, {"member": "β-ZrF₄(100)", "note": "F* + HBr → Br* + HF. H goes to a terminal F of the same Zr atom. Another pose relaxed to a reacted state, so there may be an easier way. In r²SCAN+rVV10 this path's own products lie 0.3 eV above the saddle. Its own record lists a doubt.", "r²SCAN+rVV10": 0.58, "HSE06-D3(BJ)": 0.61, "rev-vdW-DF2": 0.53, "RPBE": 0.31, "ωB97M-V": 0.69}, {"member": "β-ZrF₄(100) with one added ZrF₄ unit", "note": "F* + HBr → Br* + HF. H goes to a terminal F that isn't bonded to that Zr atom. In r²SCAN+rVV10 this path's own products lie 0.7 eV above the saddle. Its starting surface lies 0.1 eV above its lowest form. Its own record lists a doubt. It counts from the gas bound at another site. Its saddle is very loose, or another motion's.", "r²SCAN+rVV10": 0.32, "HSE06-D3(BJ)": 0.2, "rev-vdW-DF2": 0.18, "RPBE": -0.32, "ωB97M-V": 0.42}], "agreement": {"margin": 0.03, "all methods but RPBE and CCSD(T) on a cluster": {"on_each_member's_sign": {"agree": 20, "disagree": 0}, "on_each_pair's_order": {"agree": 169, "disagree": 6, "too_close_to_tell": 15}}, "all methods": {"on_each_member's_sign": {"agree": 19, "disagree": 1}, "on_each_pair's_order": {"agree": 161, "disagree": 16, "too_close_to_tell": 13}}, "HSE06-D3(BJ) against r²SCAN+rVV10": {"on_each_member's_sign": {"agree": 20, "disagree": 0}, "on_each_pair's_order": {"agree": 177, "disagree": 1, "too_close_to_tell": 12}, "mean_difference": -0.013, "mean_absolute_difference_as_percent_of_the_mean_size": 4.2, "mean_absolute_difference_in_changes_between_members_as_percent_of_their_mean_size": 6.4}, "rev-vdW-DF2 against r²SCAN+rVV10": {"on_each_member's_sign": {"agree": 20, "disagree": 0}, "on_each_pair's_order": {"agree": 174, "disagree": 4, "too_close_to_tell": 12}, "mean_difference": -0.049, "mean_absolute_difference_as_percent_of_the_mean_size": 6.3, "mean_absolute_difference_in_changes_between_members_as_percent_of_their_mean_size": 7.2}, "ωB97M-V against r²SCAN+rVV10": {"on_each_member's_sign": {"agree": 19, "disagree": 0}, "on_each_pair's_order": {"agree": 157, "disagree": 4, "too_close_to_tell": 10}, "mean_difference": 0.0442, "mean_absolute_difference_as_percent_of_the_mean_size": 8.6, "mean_absolute_difference_in_changes_between_members_as_percent_of_their_mean_size": 10.5}, "RPBE against r²SCAN+rVV10": {"on_each_member's_sign": {"agree": 19, "disagree": 1}, "on_each_pair's_order": {"agree": 164, "disagree": 14, "too_close_to_tell": 12}, "mean_difference": -0.0975, "mean_absolute_difference_as_percent_of_the_mean_size": 19.1, "mean_absolute_difference_in_changes_between_members_as_percent_of_their_mean_size": 27.3}, "CCSD(T) on a cluster against r²SCAN+rVV10": {"on_each_member's_sign": {"agree": 3, "disagree": 0}, "on_each_pair's_order": {"agree": 3, "disagree": 0}, "mean_difference": 0.307, "mean_absolute_difference_as_percent_of_the_mean_size": 15.8, "mean_absolute_difference_in_changes_between_members_as_percent_of_their_mean_size": 10.0}}}, {"quantity": "the largest rise on the whole way from the reactants to the products, any desorption included, in eV", "methods_and_checks": [{"for": ["CaF₂(111)", "GaF₃(01-12) at its fivefold site", "HfF₄(100)", "InF₃(01-12)", "LaF₃(0001)", "LiF(100)", "MgF₂(110)", "ScF₃(100) at its fivefold site", "ZnF₂(110)", "amorphous AlOF", "amorphous Al₂O₃ with 7.2 F per nm²", "amorphous HfF₄", "amorphous HfO₂ with 6.7 F per nm²", "fluorinated bixbyite In₂O₃(111), with 3.4 F per nm²", "fluorinated monoclinic HfO₂(-111), with 18.3 F per nm²", "fluorinated monoclinic ZrO₂(-111), with 18.0 F per nm²", "fluorinated rutile SnO₂(110), with 9.3 F per nm²", "fluorinated wurtzite ZnO(10-10), with 11.9 F per nm²", "fluorinated α-Al₂O₃(0001), with 10.2 F per nm²", "fluorinated α-Al₂O₃(0001), with 15.3 F per nm²", "fluorinated β-Ga₂O₃(010), with 11.6 F per nm²", "α-AlF₃(01-12) at its fivefold site", "α-AlF₃(01-12) at its sixfold site", "α-AlF₃(01-12) with one added AlF₃ unit", "β-ZrF₄(100)", "β-ZrF₄(100) with one added ZrF₄ unit"], "about": "A model of a step in thermal atomic layer etching. Materials and reagents are varied systematically, so this pair needn't be a known or workable etch. A star marks what is bound to the surface. Each gas is the one written molecule, though some would condense or form dimers, as those of Al and Ga do strongly. Plane-wave PAW DFT on slabs in the DFT code, with no zero-point terms. A learned potential proposed the structures, r²SCAN+rVV10 converged them, and any other method is a single point on those. This sort missed our check against the temperatures at which chlorosilanes begin to exchange Cl for F on fluoride powders, which tests only an order. Over 14 cases, the path's highest point over the free reagent in r²SCAN+rVV10 put 16 of 22 like pairs (73%) in the measured order, where the mark was 75% and chance gives 50%. No other reagent or sort of surface was tested. Si(CH₃)₄, which doesn't react, lay above SiCl₄ on 5 of the 5 fluorides that have both values, where the mark was 5 of 6. No single step's measured barrier was found. RPBE has no dispersion term, so can put a state that dispersion binds, as it does a large adsorbed molecule, far too high. The methods' agreement is therefore also counted without it. A search with twice the effort and another seed led DFT to a highest saddle or a product over 0.1 eV lower in 8 of 28 repeated cases (by up to 1.19 eV), and to another sort of outcome in 3. On bare oxides alone, it found a lower one in 4 of 7. "}, {"for": ["amorphous SiO₂ with 4.1 F per nm²", "α-cristobalite SiO₂(101) with 4.9 F per nm²", "β-Si₃N₄(0001) with 6.0 F and 6.0 NH per nm²"], "about": "A model of a step in thermal atomic layer etching. Materials and reagents are varied systematically, so this pair needn't be a known or workable etch. A star marks what is bound to the surface. Each gas is the one written molecule, though some would condense or form dimers, as those of Al and Ga do strongly. Plane-wave PAW DFT on slabs in the DFT code, with no zero-point terms. A learned potential proposed the structures, r²SCAN+rVV10 converged them, and any other method is a single point on those. This sort missed our check against the temperatures at which chlorosilanes begin to exchange Cl for F on fluoride powders, which tests only an order. Over 14 cases, the path's highest point over the free reagent in r²SCAN+rVV10 put 16 of 22 like pairs (73%) in the measured order, where the mark was 75% and chance gives 50%. No other reagent or sort of surface was tested. Si(CH₃)₄, which doesn't react, lay above SiCl₄ on 5 of the 5 fluorides that have both values, where the mark was 5 of 6. No single step's measured barrier was found. RPBE has no dispersion term, so can put a state that dispersion binds, as it does a large adsorbed molecule, far too high. The methods' agreement is therefore also counted without it. A value “on a cluster” is a hybrid's on the slab, corrected to the named method on a cluster that is cut from it, and so isn't independent of that hybrid's. A search with twice the effort and another seed led DFT to a highest saddle or a product over 0.1 eV lower in 8 of 28 repeated cases (by up to 1.19 eV), and to another sort of outcome in 3. On bare oxides alone, it found a lower one in 4 of 7. "}], "members": [{"member": "CaF₂(111)", "note": "F* + HBr → Br* + HF. H goes to a bridging F of the same Ca atom. Another pose relaxed to a reacted state, so there may be an easier way. The H–F bond is already made at the path's start, and its forming may have a barrier. In r²SCAN+rVV10 this path's own products lie 0.1 eV above the saddle. In r²SCAN+rVV10 it is the leaving molecule's desorption (with any later settling of the surface), after the exchange, from the most strongly bound state that a separate search found, into which no path was calculated. Along the path alone it's 0.42 eV. Its own record lists a doubt. Its path starts with one bond already parted, for which no saddle was located.", "r²SCAN+rVV10": 0.72, "HSE06-D3(BJ)": 0.67, "rev-vdW-DF2": 0.63, "RPBE": 0.33, "ωB97M-V": 0.58}, {"member": "GaF₃(01-12) at its fivefold site", "note": "F* + HBr → Br* + HF. H goes to a terminal F that isn't bonded to that Ga atom. The H–F bond is already made at the path's start, and its forming may have a barrier. In r²SCAN+rVV10 this path's own products lie 0.1 eV above the saddle. Its own record lists a doubt. Its path starts with one bond already parted, for which no saddle was located.", "r²SCAN+rVV10": 1.44, "HSE06-D3(BJ)": 1.21, "rev-vdW-DF2": 1.19, "RPBE": 0.67, "ωB97M-V": 1.29}, {"member": "HfF₄(100)", "note": "F* + HBr → Br* + HF. H goes to a terminal F of the same Hf atom. In r²SCAN+rVV10 this path's own products lie 0.3 eV above the saddle. In r²SCAN+rVV10 another proposed path, which wasn't followed, has a saddle 0.2 eV lower. In r²SCAN+rVV10 it is the leaving molecule's desorption (with any later settling of the surface), after the exchange, from the most strongly bound state that a separate search found, into which no path was calculated. Along the path alone it's 0.94 eV. Its own record lists a doubt.", "r²SCAN+rVV10": 1.05, "HSE06-D3(BJ)": 0.85, "rev-vdW-DF2": 0.8, "RPBE": 0.53, "ωB97M-V": 0.92}, {"member": "InF₃(01-12)", "note": "F* + HBr → Br* + HF. H goes to a bridging F of the same In atom. In r²SCAN+rVV10 it is the leaving molecule's desorption (with any later settling of the surface), after the exchange, from the most strongly bound state that a separate search found, into which no path was calculated. Along the path alone it's 0.65 eV.", "r²SCAN+rVV10": 1.18, "HSE06-D3(BJ)": 1.06, "rev-vdW-DF2": 1.05, "RPBE": 0.71, "ωB97M-V": 1.03}, {"member": "LaF₃(0001)", "note": "F* + HBr → Br* + HF. H goes to a bridging F of the same La atom. In r²SCAN+rVV10 this path's own products lie 0.2 eV above the saddle. In r²SCAN+rVV10 it is the leaving molecule's desorption (with any later settling of the surface), after the exchange, from the most strongly bound state that a separate search found, into which no path was calculated. Along the path alone it's 0.57 eV.", "r²SCAN+rVV10": 0.88, "HSE06-D3(BJ)": 0.79, "rev-vdW-DF2": 0.76, "RPBE": 0.39, "ωB97M-V": 0.8}, {"member": "LiF(100)", "note": "F* + HBr → Br* + HF. H goes to a bridging F of the same Li atom. A learned potential found a lower route with no saddle. A second try's path, which wasn't taken, has its top 0.2 eV lower in r²SCAN+rVV10, so there may be an easier way. Its own record lists a doubt. Its saddle is very loose, or another motion's.", "r²SCAN+rVV10": 0.78, "HSE06-D3(BJ)": 0.68, "rev-vdW-DF2": 0.76, "RPBE": 0.62, "ωB97M-V": 0.76}, {"member": "MgF₂(110)", "note": "F* + HBr → Br* + HF. H goes to a bridging F that isn't bonded to that Mg atom. Once the gas had left, the ligand moved to another atom. The path was followed only to where the leaving halogen is still bonded to the surface, so a saddle may follow, and the rise may be larger. No saddle was found on its path. Its own record lists a doubt.", "r²SCAN+rVV10": 1.25, "HSE06-D3(BJ)": 1.04, "rev-vdW-DF2": 1.2, "RPBE": 0.86, "ωB97M-V": 1.06}, {"member": "ScF₃(100) at its fivefold site", "note": "F* + HBr → Br* + HF. H goes to a terminal F that isn't bonded to that Sc atom. The H–F bond is already made at the path's start, and its forming may have a barrier. In r²SCAN+rVV10 this path's own products lie 0.3 eV above the saddle. Its path's highest saddle is another motion's. In r²SCAN+rVV10 it is the leaving molecule's desorption (with any later settling of the surface), after the exchange, from the most strongly bound state that a separate search found, into which no path was calculated. Along the path alone it's 0.97 eV. Its own record lists a doubt. Its path starts with one bond already parted, for which no saddle was located.", "r²SCAN+rVV10": 1.4, "HSE06-D3(BJ)": 1.25, "rev-vdW-DF2": 1.22, "RPBE": 0.8, "ωB97M-V": 1.34}, {"member": "ZnF₂(110)", "note": "F* + HBr → Br* + HF. H goes to a bridging F that isn't bonded to that Zn atom. No saddle was found on its path, and the barrier is unknown."}, {"member": "amorphous AlOF", "note": "F* + HBr → Br* + HF. H goes to a bridging F of the same Al atom. In r²SCAN+rVV10 this path's own products lie 0.2 eV above the saddle. No path was converged up to one of its minima, so a higher saddle may lie there. Its rise runs up to a product that has a lower form."}, {"member": "amorphous Al₂O₃ with 7.2 F per nm²", "note": "F* + HBr → Br* + HF. H goes to a terminal F of the same Al atom. It's on the prepared surface, which can rebuild to a lower form. Its own record lists a doubt. It counts from the gas bound at another site. ", "r²SCAN+rVV10": 0.85, "HSE06-D3(BJ)": 0.76, "rev-vdW-DF2": 0.8, "RPBE": 0.67, "ωB97M-V": 0.9}, {"member": "amorphous HfF₄", "note": "F* + HBr → Br* + HF. H goes to a terminal F of the same Hf atom. In r²SCAN+rVV10 this path's own products lie 0.5 eV above the saddle. Its own record lists a doubt. ", "r²SCAN+rVV10": 0.7, "HSE06-D3(BJ)": 0.51, "rev-vdW-DF2": 0.58, "RPBE": 0.4, "ωB97M-V": 0.65}, {"member": "amorphous HfO₂ with 6.7 F per nm²", "note": "F* + HBr → Br* + HF. H goes to a bridging F that isn't bonded to that Hf atom. The path was followed only to where the leaving halogen is still bonded to the surface, so a saddle may follow, and the rise may be larger. The whole face can rebuild to a lower form. Its starting surface lies 0.2 eV above its lowest form. In r²SCAN+rVV10 it is the leaving molecule's desorption (with any later settling of the surface), after the exchange, from the most strongly bound state that a separate search found, into which no path was calculated. Along the path alone it's 0.80 eV. No saddle was found on its path. Its own record lists a doubt. ", "r²SCAN+rVV10": 1.07, "HSE06-D3(BJ)": 0.97, "rev-vdW-DF2": 0.91, "RPBE": 0.57, "ωB97M-V": 0.93}, {"member": "amorphous SiO₂ with 4.1 F per nm²", "note": "F* + HBr → Br* + HF. H goes to a terminal F of the same Si atom. It's on the prepared surface, which can rebuild to a lower form. Its own record lists a doubt.", "r²SCAN+rVV10": 1.9, "CCSD(T) on a cluster": 2.22, "HSE06-D3(BJ)": 1.94, "rev-vdW-DF2": 1.8, "RPBE": 1.88, "ωB97M-V": 2.05}, {"member": "fluorinated bixbyite In₂O₃(111), with 3.4 F per nm²", "note": "F* + HBr → Br* + HF. H goes to a bridging F of the same In atom. Another pose relaxed to a reacted state, so there may be an easier way. In r²SCAN+rVV10 it is the leaving molecule's desorption (with any later settling of the surface), after the exchange, from the most strongly bound state that a separate search found, into which no path was calculated. Along the path alone it's 0.66 eV. Its own record lists a doubt.", "r²SCAN+rVV10": 1.13, "HSE06-D3(BJ)": 1.06, "rev-vdW-DF2": 0.92, "RPBE": 0.73, "ωB97M-V": 1.01}, {"member": "fluorinated monoclinic HfO₂(-111), with 18.3 F per nm²", "note": "F* + HBr → Br* + HF. H goes to a bridging F that isn't bonded to that Hf atom. A learned potential found a lower route with no saddle. The path also pulls the metal atom from its site. In r²SCAN+rVV10 this path's own products lie 0.5 eV above the saddle. No path was converged up to one of its minima, so a higher saddle may lie there. Other bonds have also changed by the path's end. In r²SCAN+rVV10 another proposed path, which wasn't followed, has a saddle 0.3 eV lower. It's on the prepared surface, which can rebuild to a lower form. Its path ends far above the lowest product."}, {"member": "fluorinated monoclinic ZrO₂(-111), with 18.0 F per nm²", "note": "F* + HBr → Br* + HF. H goes to a terminal F that isn't bonded to that Zr atom. Once the gas had left, the ligand moved to another atom. The path was followed only to where the leaving halogen is still bonded to the surface, so a saddle may follow, and the rise may be larger. It's on the prepared surface, which can rebuild to a lower form. In r²SCAN+rVV10 it is the leaving molecule's desorption (with any later settling of the surface), after the exchange, from the most strongly bound state that a separate search found, into which no path was calculated. Along the path alone it's 0.71 eV. No saddle was found on its path. Its own record lists a doubt.", "r²SCAN+rVV10": 0.82, "HSE06-D3(BJ)": 0.73, "rev-vdW-DF2": 0.65, "RPBE": 0.74, "ωB97M-V": 0.75}, {"member": "fluorinated rutile SnO₂(110), with 9.3 F per nm²", "note": "F* + HBr → Br* + HF. H goes to a terminal F of the same Sn atom. Its own record lists a doubt.", "r²SCAN+rVV10": 0.84, "HSE06-D3(BJ)": 0.94, "rev-vdW-DF2": 0.83, "RPBE": 1.09}, {"member": "fluorinated wurtzite ZnO(10-10), with 11.9 F per nm²", "note": "F* + HBr → Br* + HF. H goes to a bridging F of the same Zn atom. The H–F bond is already made at the path's start, and its forming may have a barrier. It's on the prepared surface, which can rebuild to a lower form. Only a later part of the step has a saddle."}, {"member": "fluorinated α-Al₂O₃(0001), with 10.2 F per nm²", "note": "F* + HBr → Br* + HF. H goes to a terminal F of the same Al atom. It's on the prepared surface, which can rebuild to a lower form. No path was found."}, {"member": "fluorinated α-Al₂O₃(0001), with 15.3 F per nm²", "note": "F* + HBr → Br* + HF. H goes to a bridging F of the same Al atom. A learned potential found a lower route with no saddle. Its own record lists a doubt.", "r²SCAN+rVV10": 3.45, "HSE06-D3(BJ)": 3.38, "rev-vdW-DF2": 3.42, "RPBE": 3.8, "ωB97M-V": 3.49}, {"member": "fluorinated β-Ga₂O₃(010), with 11.6 F per nm²", "note": "F* + HBr → Br* + HF. H goes to a bridging F of the same Ga atom. It's on the prepared surface, which can rebuild to a lower form. Its own record lists a doubt.", "r²SCAN+rVV10": 1.07, "HSE06-D3(BJ)": 0.89, "rev-vdW-DF2": 0.84, "RPBE": 0.42, "ωB97M-V": 0.94}, {"member": "α-AlF₃(01-12) at its fivefold site", "note": "F* + HBr → Br* + HF. H goes to a terminal F that isn't bonded to that Al atom. Once the gas had left, the ligand moved to another atom. The path was followed only to where the leaving halogen is still bonded to the surface, so a saddle may follow, and the rise may be larger. In r²SCAN+rVV10 it is the leaving molecule's desorption (with any later settling of the surface), after the exchange, from the most strongly bound state that a separate search found, into which no path was calculated. Along the path alone it's 1.40 eV. No saddle was found on its path. Its own record lists a doubt.", "r²SCAN+rVV10": 1.67, "HSE06-D3(BJ)": 1.45, "rev-vdW-DF2": 1.44, "RPBE": 0.93, "ωB97M-V": 1.51}, {"member": "α-AlF₃(01-12) at its sixfold site", "note": "F* + HBr → Br* + HF. H goes to a bridging F of the same Al atom. The path starts after a move of one of the surface's F, whose barrier is unknown. In r²SCAN+rVV10 this path's own products lie 0.1 eV above the saddle. In r²SCAN+rVV10 another proposed path, which wasn't followed, has a saddle 0.5 eV lower. Its own record lists a doubt.", "r²SCAN+rVV10": 1.59, "HSE06-D3(BJ)": 1.37, "rev-vdW-DF2": 1.36, "RPBE": 1.08, "ωB97M-V": 1.44}, {"member": "α-AlF₃(01-12) with one added AlF₃ unit", "note": "F* + HBr → Br* + HF. H goes to a terminal F of the same Al atom. Its own record lists a doubt. It counts from the gas bound at another site.", "r²SCAN+rVV10": 1.58, "HSE06-D3(BJ)": 1.54, "rev-vdW-DF2": 1.45, "RPBE": 1.13, "ωB97M-V": 1.56}, {"member": "α-cristobalite SiO₂(101) with 4.9 F per nm²", "note": "F* + HBr → Br* + HF. H goes to a terminal F of the same Si atom.", "r²SCAN+rVV10": 1.81, "CCSD(T) on a cluster": 2.12, "HSE06-D3(BJ)": 1.85, "rev-vdW-DF2": 1.71, "RPBE": 1.9, "ωB97M-V": 1.95}, {"member": "β-Si₃N₄(0001) with 6.0 F and 6.0 NH per nm²", "note": "F* + HBr → Br* + HF. H goes to a terminal F of the same Si atom. Its own record lists a doubt.", "r²SCAN+rVV10": 2.11, "CCSD(T) on a cluster": 2.4, "HSE06-D3(BJ)": 2.15, "rev-vdW-DF2": 1.99, "RPBE": 2.26, "ωB97M-V": 2.23}, {"member": "β-ZrF₄(100)", "note": "F* + HBr → Br* + HF. H goes to a terminal F of the same Zr atom. Another pose relaxed to a reacted state, so there may be an easier way. In r²SCAN+rVV10 this path's own products lie 0.3 eV above the saddle. In r²SCAN+rVV10 it is the leaving molecule's desorption (with any later settling of the surface), after the exchange, from the most strongly bound state that a separate search found, into which no path was calculated. Along the path alone it's 0.88 eV. Its own record lists a doubt.", "r²SCAN+rVV10": 0.99, "HSE06-D3(BJ)": 0.81, "rev-vdW-DF2": 0.75, "RPBE": 0.57, "ωB97M-V": 0.87}, {"member": "β-ZrF₄(100) with one added ZrF₄ unit", "note": "F* + HBr → Br* + HF. H goes to a terminal F that isn't bonded to that Zr atom. In r²SCAN+rVV10 this path's own products lie 0.7 eV above the saddle. Its rise runs up to a product that has a lower form."}], "agreement": {"margin": 0.03, "all methods but RPBE and CCSD(T) on a cluster": {"on_each_member's_sign": {"agree": 23, "disagree": 0}, "on_each_pair's_order": {"agree": 222, "disagree": 9, "too_close_to_tell": 22}}, "all methods": {"on_each_member's_sign": {"agree": 23, "disagree": 0}, "on_each_pair's_order": {"agree": 192, "disagree": 39, "too_close_to_tell": 22}}, "HSE06-D3(BJ) against r²SCAN+rVV10": {"on_each_member's_sign": {"agree": 23, "disagree": 0}, "on_each_pair's_order": {"agree": 232, "disagree": 6, "too_close_to_tell": 15}, "mean_difference": -0.103, "mean_absolute_difference_as_percent_of_the_mean_size": 9.3, "mean_absolute_difference_in_changes_between_members_as_percent_of_their_mean_size": 17.4}, "rev-vdW-DF2 against r²SCAN+rVV10": {"on_each_member's_sign": {"agree": 23, "disagree": 0}, "on_each_pair's_order": {"agree": 228, "disagree": 4, "too_close_to_tell": 21}, "mean_difference": -0.14, "mean_absolute_difference_as_percent_of_the_mean_size": 10.6, "mean_absolute_difference_in_changes_between_members_as_percent_of_their_mean_size": 14.5}, "ωB97M-V against r²SCAN+rVV10": {"on_each_member's_sign": {"agree": 22, "disagree": 0}, "on_each_pair's_order": {"agree": 216, "disagree": 2, "too_close_to_tell": 13}, "mean_difference": -0.0627, "mean_absolute_difference_as_percent_of_the_mean_size": 8.1, "mean_absolute_difference_in_changes_between_members_as_percent_of_their_mean_size": 18.0}, "RPBE against r²SCAN+rVV10": {"on_each_member's_sign": {"agree": 23, "disagree": 0}, "on_each_pair's_order": {"agree": 199, "disagree": 35, "too_close_to_tell": 19}, "mean_difference": -0.313, "mean_absolute_difference_as_percent_of_the_mean_size": 29.3, "mean_absolute_difference_in_changes_between_members_as_percent_of_their_mean_size": 56.3}, "CCSD(T) on a cluster against r²SCAN+rVV10": {"on_each_member's_sign": {"agree": 3, "disagree": 0}, "on_each_pair's_order": {"agree": 3, "disagree": 0}, "mean_difference": 0.307, "mean_absolute_difference_as_percent_of_the_mean_size": 15.8, "mean_absolute_difference_in_changes_between_members_as_percent_of_their_mean_size": 10.0}}}, {"quantity": "the saddle's energy from the gas, in eV", "methods_and_checks": [{"for": ["CaF₂(111)", "GaF₃(01-12) at its fivefold site", "HfF₄(100)", "InF₃(01-12)", "LaF₃(0001)", "LiF(100)", "MgF₂(110)", "ScF₃(100) at its fivefold site", "ZnF₂(110)", "amorphous AlOF", "amorphous Al₂O₃ with 7.2 F per nm²", "amorphous HfF₄", "amorphous HfO₂ with 6.7 F per nm²", "fluorinated bixbyite In₂O₃(111), with 3.4 F per nm²", "fluorinated monoclinic HfO₂(-111), with 18.3 F per nm²", "fluorinated monoclinic ZrO₂(-111), with 18.0 F per nm²", "fluorinated rutile SnO₂(110), with 9.3 F per nm²", "fluorinated wurtzite ZnO(10-10), with 11.9 F per nm²", "fluorinated α-Al₂O₃(0001), with 10.2 F per nm²", "fluorinated α-Al₂O₃(0001), with 15.3 F per nm²", "fluorinated β-Ga₂O₃(010), with 11.6 F per nm²", "α-AlF₃(01-12) at its fivefold site", "α-AlF₃(01-12) at its sixfold site", "α-AlF₃(01-12) with one added AlF₃ unit", "β-ZrF₄(100)", "β-ZrF₄(100) with one added ZrF₄ unit"], "about": "A model of a step in thermal atomic layer etching. Materials and reagents are varied systematically, so this pair needn't be a known or workable etch. A star marks what is bound to the surface. Each gas is the one written molecule, though some would condense or form dimers, as those of Al and Ga do strongly. Plane-wave PAW DFT on slabs in the DFT code, with no zero-point terms. A learned potential proposed the structures, r²SCAN+rVV10 converged them, and any other method is a single point on those. This sort missed our check against the temperatures at which chlorosilanes begin to exchange Cl for F on fluoride powders, which tests only an order. Over 14 cases, the path's highest point over the free reagent in r²SCAN+rVV10 put 16 of 22 like pairs (73%) in the measured order, where the mark was 75% and chance gives 50%. No other reagent or sort of surface was tested. Si(CH₃)₄, which doesn't react, lay above SiCl₄ on 5 of the 5 fluorides that have both values, where the mark was 5 of 6. No single step's measured barrier was found. RPBE has no dispersion term, so can put a state that dispersion binds, as it does a large adsorbed molecule, far too high. The methods' agreement is therefore also counted without it. A search with twice the effort and another seed led DFT to a highest saddle or a product over 0.1 eV lower in 8 of 28 repeated cases (by up to 1.19 eV), and to another sort of outcome in 3. On bare oxides alone, it found a lower one in 4 of 7. "}, {"for": ["amorphous SiO₂ with 4.1 F per nm²", "α-cristobalite SiO₂(101) with 4.9 F per nm²", "β-Si₃N₄(0001) with 6.0 F and 6.0 NH per nm²"], "about": "A model of a step in thermal atomic layer etching. Materials and reagents are varied systematically, so this pair needn't be a known or workable etch. A star marks what is bound to the surface. Each gas is the one written molecule, though some would condense or form dimers, as those of Al and Ga do strongly. Plane-wave PAW DFT on slabs in the DFT code, with no zero-point terms. A learned potential proposed the structures, r²SCAN+rVV10 converged them, and any other method is a single point on those. This sort missed our check against the temperatures at which chlorosilanes begin to exchange Cl for F on fluoride powders, which tests only an order. Over 14 cases, the path's highest point over the free reagent in r²SCAN+rVV10 put 16 of 22 like pairs (73%) in the measured order, where the mark was 75% and chance gives 50%. No other reagent or sort of surface was tested. Si(CH₃)₄, which doesn't react, lay above SiCl₄ on 5 of the 5 fluorides that have both values, where the mark was 5 of 6. No single step's measured barrier was found. RPBE has no dispersion term, so can put a state that dispersion binds, as it does a large adsorbed molecule, far too high. The methods' agreement is therefore also counted without it. A value “on a cluster” is a hybrid's on the slab, corrected to the named method on a cluster that is cut from it, and so isn't independent of that hybrid's. A search with twice the effort and another seed led DFT to a highest saddle or a product over 0.1 eV lower in 8 of 28 repeated cases (by up to 1.19 eV), and to another sort of outcome in 3. On bare oxides alone, it found a lower one in 4 of 7. "}], "members": [{"member": "CaF₂(111)", "note": "F* + HBr → Br* + HF. H goes to a bridging F of the same Ca atom. Another pose relaxed to a reacted state, so there may be an easier way. The H–F bond is already made at the path's start, and its forming may have a barrier. In r²SCAN+rVV10 this path's own products lie 0.1 eV above the saddle. Its own record lists a doubt. Its path starts with one bond already parted, for which no saddle was located.", "r²SCAN+rVV10": -0.39, "HSE06-D3(BJ)": -0.46, "rev-vdW-DF2": -0.21, "RPBE": 0.16, "ωB97M-V": -0.23}, {"member": "GaF₃(01-12) at its fivefold site", "note": "F* + HBr → Br* + HF. H goes to a terminal F that isn't bonded to that Ga atom. The H–F bond is already made at the path's start, and its forming may have a barrier. In r²SCAN+rVV10 this path's own products lie 0.1 eV above the saddle. Its own record lists a doubt. Its path starts with one bond already parted, for which no saddle was located.", "r²SCAN+rVV10": -0.39, "HSE06-D3(BJ)": -0.31, "rev-vdW-DF2": -0.29, "RPBE": 0.3, "ωB97M-V": -0.34}, {"member": "HfF₄(100)", "note": "F* + HBr → Br* + HF. H goes to a terminal F of the same Hf atom. In r²SCAN+rVV10 this path's own products lie 0.3 eV above the saddle. In r²SCAN+rVV10 another proposed path, which wasn't followed, has a saddle 0.2 eV lower. Its own record lists a doubt.", "r²SCAN+rVV10": -0.1, "HSE06-D3(BJ)": -0.01, "rev-vdW-DF2": 0.03, "RPBE": 0.53, "ωB97M-V": 0.04}, {"member": "InF₃(01-12)", "note": "F* + HBr → Br* + HF. H goes to a bridging F of the same In atom.", "r²SCAN+rVV10": -0.3, "HSE06-D3(BJ)": -0.23, "rev-vdW-DF2": -0.23, "RPBE": 0.19, "ωB97M-V": -0.19}, {"member": "LaF₃(0001)", "note": "F* + HBr → Br* + HF. H goes to a bridging F of the same La atom. In r²SCAN+rVV10 this path's own products lie 0.2 eV above the saddle.", "r²SCAN+rVV10": -0.45, "HSE06-D3(BJ)": -0.48, "rev-vdW-DF2": -0.3, "RPBE": 0.19, "ωB97M-V": -0.37}, {"member": "LiF(100)", "note": "F* + HBr → Br* + HF. H goes to a bridging F of the same Li atom. A learned potential found a lower route with no saddle. A second try's path, which wasn't taken, has its top 0.2 eV lower in r²SCAN+rVV10, so there may be an easier way. Its own record lists a doubt. Its saddle is very loose, or another motion's.", "r²SCAN+rVV10": 0.46, "HSE06-D3(BJ)": 0.29, "rev-vdW-DF2": 0.5, "RPBE": 0.62, "ωB97M-V": 0.55}, {"member": "MgF₂(110)", "note": "F* + HBr → Br* + HF. H goes to a bridging F that isn't bonded to that Mg atom. Once the gas had left, the ligand moved to another atom. The path rises with no saddle."}, {"member": "ScF₃(100) at its fivefold site", "note": "F* + HBr → Br* + HF. H goes to a terminal F that isn't bonded to that Sc atom. The H–F bond is already made at the path's start, and its forming may have a barrier. In r²SCAN+rVV10 this path's own products lie 0.3 eV above the saddle. Its path's highest saddle is another motion's."}, {"member": "ZnF₂(110)", "note": "F* + HBr → Br* + HF. H goes to a bridging F that isn't bonded to that Zn atom. No saddle was found on its path, and the barrier is unknown."}, {"member": "amorphous AlOF", "note": "F* + HBr → Br* + HF. H goes to a bridging F of the same Al atom. In r²SCAN+rVV10 this path's own products lie 0.2 eV above the saddle. No path was converged up to one of its minima, so a higher saddle may lie there. Its starting surface lies 0.2 eV above its lowest form. Its own record lists a doubt.", "r²SCAN+rVV10": 0.17, "HSE06-D3(BJ)": 0.18, "rev-vdW-DF2": 0.27, "RPBE": 0.82, "ωB97M-V": 0.23}, {"member": "amorphous Al₂O₃ with 7.2 F per nm²", "note": "F* + HBr → Br* + HF. H goes to a terminal F of the same Al atom. It's on the prepared surface, which can rebuild to a lower form. Its own record lists a doubt.", "r²SCAN+rVV10": 0.16, "HSE06-D3(BJ)": 0.14, "rev-vdW-DF2": 0.21, "RPBE": 0.48, "ωB97M-V": 0.33}, {"member": "amorphous HfF₄", "note": "F* + HBr → Br* + HF. H goes to a terminal F of the same Hf atom. In r²SCAN+rVV10 this path's own products lie 0.5 eV above the saddle. Its own record lists a doubt.", "r²SCAN+rVV10": -0.29, "HSE06-D3(BJ)": -0.21, "rev-vdW-DF2": -0.14, "RPBE": 0.4, "ωB97M-V": -0.13}, {"member": "amorphous HfO₂ with 6.7 F per nm²", "note": "F* + HBr → Br* + HF. H goes to a bridging F that isn't bonded to that Hf atom. The whole face can rebuild to a lower form. The path rises with no saddle."}, {"member": "amorphous SiO₂ with 4.1 F per nm²", "note": "F* + HBr → Br* + HF. H goes to a terminal F of the same Si atom. It's on the prepared surface, which can rebuild to a lower form. Its own record lists a doubt.", "r²SCAN+rVV10": 1.56, "CCSD(T) on a cluster": 1.88, "HSE06-D3(BJ)": 1.57, "rev-vdW-DF2": 1.53, "RPBE": 1.88, "ωB97M-V": 1.7}, {"member": "fluorinated bixbyite In₂O₃(111), with 3.4 F per nm²", "note": "F* + HBr → Br* + HF. H goes to a bridging F of the same In atom. Another pose relaxed to a reacted state, so there may be an easier way. Its own record lists a doubt.", "r²SCAN+rVV10": 0.13, "HSE06-D3(BJ)": 0.12, "rev-vdW-DF2": 0.23, "RPBE": 0.72, "ωB97M-V": 0.26}, {"member": "fluorinated monoclinic HfO₂(-111), with 18.3 F per nm²", "note": "F* + HBr → Br* + HF. H goes to a bridging F that isn't bonded to that Hf atom. A learned potential found a lower route with no saddle. The path also pulls the metal atom from its site. In r²SCAN+rVV10 this path's own products lie 0.5 eV above the saddle. No path was converged up to one of its minima, so a higher saddle may lie there. Other bonds have also changed by the path's end. In r²SCAN+rVV10 another proposed path, which wasn't followed, has a saddle 0.3 eV lower. It's on the prepared surface, which can rebuild to a lower form. Only a part of the step has a saddle."}, {"member": "fluorinated monoclinic ZrO₂(-111), with 18.0 F per nm²", "note": "F* + HBr → Br* + HF. H goes to a terminal F that isn't bonded to that Zr atom. Once the gas had left, the ligand moved to another atom. It's on the prepared surface, which can rebuild to a lower form. The path rises with no saddle."}, {"member": "fluorinated rutile SnO₂(110), with 9.3 F per nm²", "note": "F* + HBr → Br* + HF. H goes to a terminal F of the same Sn atom. Its own record lists a doubt.", "r²SCAN+rVV10": 0.5, "HSE06-D3(BJ)": 0.59, "rev-vdW-DF2": 0.5, "RPBE": 1.1}, {"member": "fluorinated wurtzite ZnO(10-10), with 11.9 F per nm²", "note": "F* + HBr → Br* + HF. H goes to a bridging F of the same Zn atom. The H–F bond is already made at the path's start, and its forming may have a barrier. It's on the prepared surface, which can rebuild to a lower form. Only a later part of the step has a saddle."}, {"member": "fluorinated α-Al₂O₃(0001), with 10.2 F per nm²", "note": "F* + HBr → Br* + HF. H goes to a terminal F of the same Al atom. It's on the prepared surface, which can rebuild to a lower form. No path was found."}, {"member": "fluorinated α-Al₂O₃(0001), with 15.3 F per nm²", "note": "F* + HBr → Br* + HF. H goes to a bridging F of the same Al atom. A learned potential found a lower route with no saddle. Its own record lists a doubt.", "r²SCAN+rVV10": 3.29, "HSE06-D3(BJ)": 3.17, "rev-vdW-DF2": 3.29, "RPBE": 3.8, "ωB97M-V": 3.34}, {"member": "fluorinated β-Ga₂O₃(010), with 11.6 F per nm²", "note": "F* + HBr → Br* + HF. H goes to a bridging F of the same Ga atom. It's on the prepared surface, which can rebuild to a lower form. Its own record lists a doubt.", "r²SCAN+rVV10": -0.62, "HSE06-D3(BJ)": -0.62, "rev-vdW-DF2": -0.48, "RPBE": 0.0, "ωB97M-V": -0.5}, {"member": "α-AlF₃(01-12) at its fivefold site", "note": "F* + HBr → Br* + HF. H goes to a terminal F that isn't bonded to that Al atom. Once the gas had left, the ligand moved to another atom. The path rises with no saddle."}, {"member": "α-AlF₃(01-12) at its sixfold site", "note": "F* + HBr → Br* + HF. H goes to a bridging F of the same Al atom. The path starts after a move of one of the surface's F, whose barrier is unknown. In r²SCAN+rVV10 this path's own products lie 0.1 eV above the saddle. In r²SCAN+rVV10 another proposed path, which wasn't followed, has a saddle 0.5 eV lower. Its own record lists a doubt.", "r²SCAN+rVV10": 0.24, "HSE06-D3(BJ)": 0.27, "rev-vdW-DF2": 0.34, "RPBE": 0.83, "ωB97M-V": 0.27}, {"member": "α-AlF₃(01-12) with one added AlF₃ unit", "note": "F* + HBr → Br* + HF. H goes to a terminal F of the same Al atom. Its own record lists a doubt.", "r²SCAN+rVV10": 0.57, "HSE06-D3(BJ)": 0.61, "rev-vdW-DF2": 0.62, "RPBE": 0.88, "ωB97M-V": 0.72}, {"member": "α-cristobalite SiO₂(101) with 4.9 F per nm²", "note": "F* + HBr → Br* + HF. H goes to a terminal F of the same Si atom.", "r²SCAN+rVV10": 1.58, "CCSD(T) on a cluster": 1.9, "HSE06-D3(BJ)": 1.6, "rev-vdW-DF2": 1.53, "RPBE": 1.9, "ωB97M-V": 1.72}, {"member": "β-Si₃N₄(0001) with 6.0 F and 6.0 NH per nm²", "note": "F* + HBr → Br* + HF. H goes to a terminal F of the same Si atom. Its own record lists a doubt.", "r²SCAN+rVV10": 1.86, "CCSD(T) on a cluster": 2.13, "HSE06-D3(BJ)": 1.86, "rev-vdW-DF2": 1.78, "RPBE": 2.26, "ωB97M-V": 1.97}, {"member": "β-ZrF₄(100)", "note": "F* + HBr → Br* + HF. H goes to a terminal F of the same Zr atom. Another pose relaxed to a reacted state, so there may be an easier way. In r²SCAN+rVV10 this path's own products lie 0.3 eV above the saddle. Its own record lists a doubt.", "r²SCAN+rVV10": -0.06, "HSE06-D3(BJ)": 0.04, "rev-vdW-DF2": 0.07, "RPBE": 0.57, "ωB97M-V": 0.12}, {"member": "β-ZrF₄(100) with one added ZrF₄ unit", "note": "F* + HBr → Br* + HF. H goes to a terminal F that isn't bonded to that Zr atom. In r²SCAN+rVV10 this path's own products lie 0.7 eV above the saddle. Its starting surface lies 0.1 eV above its lowest form. Its own record lists a doubt. Its saddle is very loose, or another motion's.", "r²SCAN+rVV10": -0.32, "HSE06-D3(BJ)": -0.37, "rev-vdW-DF2": -0.25, "RPBE": -0.01, "ωB97M-V": -0.13}], "agreement": {"margin": 0.03, "all methods but RPBE and CCSD(T) on a cluster": {"on_each_member's_sign": {"agree": 18, "disagree": 2}, "on_each_pair's_order": {"agree": 172, "disagree": 6, "too_close_to_tell": 12}}, "all methods": {"on_each_member's_sign": {"agree": 11, "disagree": 7, "too_close_to_tell": 2}, "on_each_pair's_order": {"agree": 163, "disagree": 15, "too_close_to_tell": 12}}, "HSE06-D3(BJ) against r²SCAN+rVV10": {"on_each_member's_sign": {"agree": 18, "disagree": 1, "too_close_to_tell": 1}, "on_each_pair's_order": {"agree": 179, "disagree": 1, "too_close_to_tell": 10}, "mean_difference": 0.0075, "mean_absolute_difference_as_percent_of_the_mean_size": 8.1, "mean_absolute_difference_in_changes_between_members_as_percent_of_their_mean_size": 8.0}, "rev-vdW-DF2 against r²SCAN+rVV10": {"on_each_member's_sign": {"agree": 18, "disagree": 1, "too_close_to_tell": 1}, "on_each_pair's_order": {"agree": 179, "disagree": 1, "too_close_to_tell": 10}, "mean_difference": 0.07, "mean_absolute_difference_as_percent_of_the_mean_size": 12.8, "mean_absolute_difference_in_changes_between_members_as_percent_of_their_mean_size": 8.2}, "ωB97M-V against r²SCAN+rVV10": {"on_each_member's_sign": {"agree": 17, "disagree": 2}, "on_each_pair's_order": {"agree": 160, "disagree": 1, "too_close_to_tell": 10}, "mean_difference": 0.119, "mean_absolute_difference_as_percent_of_the_mean_size": 17.5, "mean_absolute_difference_in_changes_between_members_as_percent_of_their_mean_size": 5.3}, "RPBE against r²SCAN+rVV10": {"on_each_member's_sign": {"agree": 11, "disagree": 7, "too_close_to_tell": 2}, "on_each_pair's_order": {"agree": 168, "disagree": 10, "too_close_to_tell": 12}, "mean_difference": 0.501, "mean_absolute_difference_as_percent_of_the_mean_size": 74.6, "mean_absolute_difference_in_changes_between_members_as_percent_of_their_mean_size": 17.8}, "CCSD(T) on a cluster against r²SCAN+rVV10": {"on_each_member's_sign": {"agree": 3, "disagree": 0}, "on_each_pair's_order": {"agree": 2, "disagree": 0, "too_close_to_tell": 1}, "mean_difference": 0.303, "mean_absolute_difference_as_percent_of_the_mean_size": 18.2, "mean_absolute_difference_in_changes_between_members_as_percent_of_their_mean_size": 16.7}}}, {"quantity": "the reaction energy, in eV", "methods_and_checks": [{"for": ["CaF₂(111)", "GaF₃(01-12) at its fivefold site", "HfF₄(100)", "InF₃(01-12)", "LaF₃(0001)", "LiF(100)", "MgF₂(110)", "ScF₃(100) at its fivefold site", "ZnF₂(110)", "amorphous AlOF", "amorphous Al₂O₃ with 7.2 F per nm²", "amorphous HfF₄", "amorphous HfO₂ with 6.7 F per nm²", "fluorinated bixbyite In₂O₃(111), with 3.4 F per nm²", "fluorinated monoclinic HfO₂(-111), with 18.3 F per nm²", "fluorinated monoclinic ZrO₂(-111), with 18.0 F per nm²", "fluorinated rutile SnO₂(110), with 9.3 F per nm²", "fluorinated wurtzite ZnO(10-10), with 11.9 F per nm²", "fluorinated α-Al₂O₃(0001), with 10.2 F per nm²", "fluorinated α-Al₂O₃(0001), with 15.3 F per nm²", "fluorinated β-Ga₂O₃(010), with 11.6 F per nm²", "α-AlF₃(01-12) at its fivefold site", "α-AlF₃(01-12) at its sixfold site", "α-AlF₃(01-12) with one added AlF₃ unit", "β-ZrF₄(100)", "β-ZrF₄(100) with one added ZrF₄ unit"], "about": "A model of a step in thermal atomic layer etching. Materials and reagents are varied systematically, so this pair needn't be a known or workable etch. A star marks what is bound to the surface. Each gas is the one written molecule, though some would condense or form dimers, as those of Al and Ga do strongly. Plane-wave PAW DFT on slabs in the DFT code, with no zero-point terms. A learned potential proposed the structures, r²SCAN+rVV10 converged them, and any other method is a single point on those. This sort missed our check against the temperatures at which chlorosilanes begin to exchange Cl for F on fluoride powders, which tests only an order. Over 14 cases, the path's highest point over the free reagent in r²SCAN+rVV10 put 16 of 22 like pairs (73%) in the measured order, where the mark was 75% and chance gives 50%. No other reagent or sort of surface was tested. Si(CH₃)₄, which doesn't react, lay above SiCl₄ on 5 of the 5 fluorides that have both values, where the mark was 5 of 6. No single step's measured barrier was found. RPBE has no dispersion term, so can put a state that dispersion binds, as it does a large adsorbed molecule, far too high. The methods' agreement is therefore also counted without it. A search with twice the effort and another seed led DFT to a highest saddle or a product over 0.1 eV lower in 8 of 28 repeated cases (by up to 1.19 eV), and to another sort of outcome in 3. On bare oxides alone, it found a lower one in 4 of 7. "}, {"for": ["amorphous SiO₂ with 4.1 F per nm²", "α-cristobalite SiO₂(101) with 4.9 F per nm²", "β-Si₃N₄(0001) with 6.0 F and 6.0 NH per nm²"], "about": "A model of a step in thermal atomic layer etching. Materials and reagents are varied systematically, so this pair needn't be a known or workable etch. A star marks what is bound to the surface. Each gas is the one written molecule, though some would condense or form dimers, as those of Al and Ga do strongly. Plane-wave PAW DFT on slabs in the DFT code, with no zero-point terms. A learned potential proposed the structures, r²SCAN+rVV10 converged them, and any other method is a single point on those. This sort missed our check against the temperatures at which chlorosilanes begin to exchange Cl for F on fluoride powders, which tests only an order. Over 14 cases, the path's highest point over the free reagent in r²SCAN+rVV10 put 16 of 22 like pairs (73%) in the measured order, where the mark was 75% and chance gives 50%. No other reagent or sort of surface was tested. Si(CH₃)₄, which doesn't react, lay above SiCl₄ on 5 of the 5 fluorides that have both values, where the mark was 5 of 6. No single step's measured barrier was found. RPBE has no dispersion term, so can put a state that dispersion binds, as it does a large adsorbed molecule, far too high. The methods' agreement is therefore also counted without it. A value “on a cluster” is a hybrid's on the slab, corrected to the named method on a cluster that is cut from it, and so isn't independent of that hybrid's. A search with twice the effort and another seed led DFT to a highest saddle or a product over 0.1 eV lower in 8 of 28 repeated cases (by up to 1.19 eV), and to another sort of outcome in 3. On bare oxides alone, it found a lower one in 4 of 7. "}], "members": [{"member": "CaF₂(111)", "note": "F* + HBr → Br* + HF. Its own record lists a doubt.", "r²SCAN+rVV10": -0.27, "HSE06-D3(BJ)": -0.45, "rev-vdW-DF2": -0.15, "RPBE": -0.01, "ωB97M-V": -0.28}, {"member": "GaF₃(01-12) at its fivefold site", "note": "F* + HBr → Br* + HF. Its own record lists a doubt.", "r²SCAN+rVV10": -0.24, "HSE06-D3(BJ)": -0.32, "rev-vdW-DF2": -0.26, "RPBE": 0.02, "ωB97M-V": -0.26}, {"member": "HfF₄(100)", "note": "F* + HBr → Br* + HF. Its own record lists a doubt.", "r²SCAN+rVV10": 0.24, "HSE06-D3(BJ)": 0.12, "rev-vdW-DF2": 0.27, "RPBE": 0.41, "ωB97M-V": 0.23}, {"member": "InF₃(01-12)", "note": "F* + HBr → Br* + HF.", "r²SCAN+rVV10": -0.5, "HSE06-D3(BJ)": -0.66, "rev-vdW-DF2": -0.54, "RPBE": -0.37, "ωB97M-V": -0.51}, {"member": "LaF₃(0001)", "note": "F* + HBr → Br* + HF.", "r²SCAN+rVV10": -0.23, "HSE06-D3(BJ)": -0.43, "rev-vdW-DF2": -0.15, "RPBE": 0.04, "ωB97M-V": -0.3}, {"member": "LiF(100)", "note": "F* + HBr → Br* + HF. Its own record lists a doubt.", "r²SCAN+rVV10": 0.33, "HSE06-D3(BJ)": 0.06, "rev-vdW-DF2": 0.41, "RPBE": 0.48, "ωB97M-V": 0.28}, {"member": "MgF₂(110)", "note": "F* + HBr → Br* + HF. Once the gas had left, the ligand moved to another atom. A first search with the ligand held on the reacting atom put it 0.6 eV higher in r²SCAN+rVV10. Its own record lists a doubt.", "r²SCAN+rVV10": 0.39, "HSE06-D3(BJ)": 0.21, "rev-vdW-DF2": 0.48, "RPBE": 0.62, "ωB97M-V": 0.35}, {"member": "ScF₃(100) at its fivefold site", "note": "F* + HBr → Br* + HF. Its own record lists a doubt.", "r²SCAN+rVV10": -0.04, "HSE06-D3(BJ)": -0.08, "rev-vdW-DF2": 0.08, "RPBE": 0.28, "ωB97M-V": -0.09}, {"member": "ZnF₂(110)", "note": "F* + HBr → Br* + HF. The surface after is in the lowest form that was found with the ligand on that atom, and not the path's own. Its own record lists a doubt.", "r²SCAN+rVV10": -0.42, "rev-vdW-DF2": -0.44, "RPBE": -0.2, "HSE06-D3(BJ)": -0.5, "ωB97M-V": -0.45}, {"member": "amorphous AlOF", "note": "F* + HBr → Br* + HF. The surfaces before and after are each in the lowest form that was found with the ligand on that atom, and not the path's own. In that form, 1 of the surface's own O has changed site. That state's energy includes this, on which the methods can differ much. Any moves count from a rebuilt surface, 0.21 eV below the prepared one in r²SCAN+rVV10, in which the Al atom has 4 F and 2 O as neighbours. An O and an F have also traded sites about 5 Å from that atom, which gives 0.05 eV of that gain. Its own record lists a doubt.", "r²SCAN+rVV10": 0.27, "rev-vdW-DF2": 0.33, "RPBE": 0.45, "HSE06-D3(BJ)": 0.11, "ωB97M-V": 0.25}, {"member": "amorphous Al₂O₃ with 7.2 F per nm²", "note": "F* + HBr → Br* + HF. It's on the prepared surface, which can rebuild to a lower form. Its own record lists a doubt.", "r²SCAN+rVV10": 0.25, "HSE06-D3(BJ)": 0.09, "rev-vdW-DF2": 0.26, "RPBE": 0.32, "ωB97M-V": 0.21}, {"member": "amorphous HfF₄", "note": "F* + HBr → Br* + HF. Its own record lists a doubt.", "r²SCAN+rVV10": 0.17, "HSE06-D3(BJ)": 0.06, "rev-vdW-DF2": 0.22, "RPBE": 0.38, "ωB97M-V": 0.17}, {"member": "amorphous HfO₂ with 6.7 F per nm²", "note": "F* + HBr → Br* + HF. The whole face can rebuild to a lower form. The surfaces before and after are each in the lowest form that was found with the ligand on that atom, and not the path's own. Any moves count from a rebuilt surface, 0.21 eV below the prepared one in r²SCAN+rVV10, in which the Hf atom has 5 F and 1 O as neighbours. An O and an F beside that atom have traded sites. Its own record lists a doubt.", "r²SCAN+rVV10": 0.17, "rev-vdW-DF2": 0.16, "RPBE": 0.26, "HSE06-D3(BJ)": -0.06, "ωB97M-V": 0.15}, {"member": "amorphous SiO₂ with 4.1 F per nm²", "note": "F* + HBr → Br* + HF. It's on the prepared surface, which can rebuild to a lower form. Its own record lists a doubt.", "r²SCAN+rVV10": 0.66, "CCSD(T) on a cluster": 0.67, "HSE06-D3(BJ)": 0.52, "rev-vdW-DF2": 0.6, "RPBE": 0.59, "ωB97M-V": 0.62}, {"member": "fluorinated bixbyite In₂O₃(111), with 3.4 F per nm²", "note": "F* + HBr → Br* + HF. Its own record lists a doubt. ", "r²SCAN+rVV10": -0.57, "HSE06-D3(BJ)": -0.82, "rev-vdW-DF2": -0.54, "RPBE": -0.31, "ωB97M-V": -0.6}, {"member": "fluorinated monoclinic HfO₂(-111), with 18.3 F per nm²", "note": "F* + HBr → Br* + HF. It's on the prepared surface, which can rebuild to a lower form. The surface after is in the lowest form that was found with the ligand on that atom, and not the path's own. r²SCAN+rVV10 chose that product, and in RPBE the path's own is lower. Its own record lists a doubt.", "r²SCAN+rVV10": 0.47, "rev-vdW-DF2": 0.47, "RPBE": 0.65, "HSE06-D3(BJ)": 0.27, "ωB97M-V": 0.42}, {"member": "fluorinated monoclinic ZrO₂(-111), with 18.0 F per nm²", "note": "F* + HBr → Br* + HF. Once the gas had left, the ligand moved to another atom. It's on the prepared surface, which can rebuild to a lower form. Its own record lists a doubt.", "r²SCAN+rVV10": 0.35, "HSE06-D3(BJ)": 0.13, "rev-vdW-DF2": 0.38, "RPBE": 0.74, "ωB97M-V": 0.29}, {"member": "fluorinated rutile SnO₂(110), with 9.3 F per nm²", "note": "F* + HBr → Br* + HF. Its own record lists a doubt.", "r²SCAN+rVV10": -0.37, "HSE06-D3(BJ)": -0.58, "rev-vdW-DF2": -0.41, "RPBE": -0.19}, {"member": "fluorinated wurtzite ZnO(10-10), with 11.9 F per nm²", "note": "F* + HBr → Br* + HF. It's on the prepared surface, which can rebuild to a lower form. The surface after is in the lowest form that was found with the ligand on that atom, and not the path's own. r²SCAN+rVV10 chose that product, and in RPBE the path's own is lower. Its own record lists a doubt.", "r²SCAN+rVV10": -0.77, "rev-vdW-DF2": -0.72, "RPBE": -0.49, "HSE06-D3(BJ)": -0.93, "ωB97M-V": -0.76}, {"member": "fluorinated α-Al₂O₃(0001), with 10.2 F per nm²", "note": "F* + HBr → Br* + HF. It's on the prepared surface, which can rebuild to a lower form. Its own record lists a doubt.", "r²SCAN+rVV10": 0.2, "HSE06-D3(BJ)": 0.02, "rev-vdW-DF2": 0.2, "RPBE": 0.27, "ωB97M-V": 0.16}, {"member": "fluorinated α-Al₂O₃(0001), with 15.3 F per nm²", "note": "F* + HBr → Br* + HF. Its own record lists a doubt.", "r²SCAN+rVV10": 1.44, "HSE06-D3(BJ)": 1.17, "rev-vdW-DF2": 1.4, "RPBE": 1.62, "ωB97M-V": 1.33}, {"member": "fluorinated β-Ga₂O₃(010), with 11.6 F per nm²", "note": "F* + HBr → Br* + HF. It's on the prepared surface, which can rebuild to a lower form. Its own record lists a doubt.", "r²SCAN+rVV10": -0.59, "HSE06-D3(BJ)": -0.79, "rev-vdW-DF2": -0.59, "RPBE": -0.39, "ωB97M-V": -0.58}, {"member": "α-AlF₃(01-12) at its fivefold site", "note": "F* + HBr → Br* + HF. Once the gas had left, the ligand moved to another atom. A first search with the ligand held on the reacting atom put it 0.7 eV higher in r²SCAN+rVV10. Its own record lists a doubt.", "r²SCAN+rVV10": 0.38, "HSE06-D3(BJ)": 0.24, "rev-vdW-DF2": 0.38, "RPBE": 0.48, "ωB97M-V": 0.33}, {"member": "α-AlF₃(01-12) at its sixfold site", "note": "F* + HBr → Br* + HF. Its own record lists a doubt.", "r²SCAN+rVV10": 0.38, "HSE06-D3(BJ)": 0.24, "rev-vdW-DF2": 0.38, "RPBE": 0.48, "ωB97M-V": 0.33}, {"member": "α-AlF₃(01-12) with one added AlF₃ unit", "note": "F* + HBr → Br* + HF. Its own record lists a doubt.", "r²SCAN+rVV10": 0.36, "HSE06-D3(BJ)": 0.23, "rev-vdW-DF2": 0.36, "RPBE": 0.34, "ωB97M-V": 0.32}, {"member": "α-cristobalite SiO₂(101) with 4.9 F per nm²", "note": "F* + HBr → Br* + HF.", "r²SCAN+rVV10": 0.61, "CCSD(T) on a cluster": 0.61, "HSE06-D3(BJ)": 0.45, "rev-vdW-DF2": 0.55, "RPBE": 0.6, "ωB97M-V": 0.57}, {"member": "β-Si₃N₄(0001) with 6.0 F and 6.0 NH per nm²", "note": "F* + HBr → Br* + HF. Its own record lists a doubt.", "r²SCAN+rVV10": 0.73, "CCSD(T) on a cluster": 0.7, "HSE06-D3(BJ)": 0.5, "rev-vdW-DF2": 0.66, "RPBE": 0.79, "ωB97M-V": 0.67}, {"member": "β-ZrF₄(100)", "note": "F* + HBr → Br* + HF. Its own record lists a doubt.", "r²SCAN+rVV10": 0.24, "HSE06-D3(BJ)": 0.14, "rev-vdW-DF2": 0.28, "RPBE": 0.42, "ωB97M-V": 0.27}, {"member": "β-ZrF₄(100) with one added ZrF₄ unit", "note": "F* + HBr → Br* + HF. The surfaces before and after are each in the lowest form that was found with the ligand on that atom, and not the path's own. Any moves count from a rebuilt surface, 0.06 eV below the prepared one in r²SCAN+rVV10, in which the Zr atom has 6 F as neighbours. r²SCAN+rVV10 chose those forms, and in rev-vdW-DF2, RPBE and HSE06-D3(BJ) the path's own starting surface is lower, and in RPBE the path's own product is lower. Its own record lists a doubt.", "r²SCAN+rVV10": 0.24, "rev-vdW-DF2": 0.28, "RPBE": 0.33, "HSE06-D3(BJ)": 0.15, "ωB97M-V": 0.29}], "agreement": {"margin": 0.03, "all methods but RPBE and CCSD(T) on a cluster": {"on_each_member's_sign": {"agree": 26, "disagree": 2, "too_close_to_tell": 1}, "on_each_pair's_order": {"agree": 356, "disagree": 9, "too_close_to_tell": 41}}, "all methods": {"on_each_member's_sign": {"agree": 23, "disagree": 3, "too_close_to_tell": 3}, "on_each_pair's_order": {"agree": 337, "disagree": 26, "too_close_to_tell": 43}}, "HSE06-D3(BJ) against r²SCAN+rVV10": {"on_each_member's_sign": {"agree": 27, "disagree": 1, "too_close_to_tell": 1}, "on_each_pair's_order": {"agree": 362, "disagree": 5, "too_close_to_tell": 39}, "mean_difference": -0.165, "mean_absolute_difference_as_percent_of_the_mean_size": 40.3, "mean_absolute_difference_in_changes_between_members_as_percent_of_their_mean_size": 12.8}, "rev-vdW-DF2 against r²SCAN+rVV10": {"on_each_member's_sign": {"agree": 28, "disagree": 1}, "on_each_pair's_order": {"agree": 372, "disagree": 0, "too_close_to_tell": 34}, "mean_difference": 0.0162, "mean_absolute_difference_as_percent_of_the_mean_size": 10.0, "mean_absolute_difference_in_changes_between_members_as_percent_of_their_mean_size": 11.3}, "ωB97M-V against r²SCAN+rVV10": {"on_each_member's_sign": {"agree": 28, "disagree": 0}, "on_each_pair's_order": {"agree": 344, "disagree": 0, "too_close_to_tell": 34}, "mean_difference": -0.03, "mean_absolute_difference_as_percent_of_the_mean_size": 9.0, "mean_absolute_difference_in_changes_between_members_as_percent_of_their_mean_size": 6.8}, "RPBE against r²SCAN+rVV10": {"on_each_member's_sign": {"agree": 25, "disagree": 2, "too_close_to_tell": 2}, "on_each_pair's_order": {"agree": 350, "disagree": 13, "too_close_to_tell": 43}, "mean_difference": 0.163, "mean_absolute_difference_as_percent_of_the_mean_size": 41.5, "mean_absolute_difference_in_changes_between_members_as_percent_of_their_mean_size": 22.7}, "CCSD(T) on a cluster against r²SCAN+rVV10": {"on_each_member's_sign": {"agree": 3, "disagree": 0}, "on_each_pair's_order": {"agree": 2, "disagree": 0, "too_close_to_tell": 1}, "mean_difference": -0.00667, "mean_absolute_difference_as_percent_of_the_mean_size": 2.0, "mean_absolute_difference_in_changes_between_members_as_percent_of_their_mean_size": 33.3}}}, {"quantity": "the adsorption energy, in eV", "methods_and_checks": [{"for": ["HfF₄(100)", "InF₃(01-12)", "LaF₃(0001)", "LiF(100)", "MgF₂(110)", "amorphous AlOF", "amorphous Al₂O₃ with 7.2 F per nm²", "amorphous HfF₄", "amorphous HfO₂ with 6.7 F per nm²", "fluorinated bixbyite In₂O₃(111), with 3.4 F per nm²", "fluorinated monoclinic HfO₂(-111), with 18.3 F per nm²", "fluorinated monoclinic ZrO₂(-111), with 18.0 F per nm²", "fluorinated rutile SnO₂(110), with 9.3 F per nm²", "fluorinated wurtzite ZnO(10-10), with 11.9 F per nm²", "fluorinated α-Al₂O₃(0001), with 10.2 F per nm²", "fluorinated α-Al₂O₃(0001), with 15.3 F per nm²", "fluorinated β-Ga₂O₃(010), with 11.6 F per nm²", "α-AlF₃(01-12) at its fivefold site", "α-AlF₃(01-12) at its sixfold site", "α-AlF₃(01-12) with one added AlF₃ unit", "β-ZrF₄(100)", "β-ZrF₄(100) with one added ZrF₄ unit"], "about": "A model of a step in thermal atomic layer etching. Materials and reagents are varied systematically, so this pair needn't be a known or workable etch. A star marks what is bound to the surface. Each gas is the one written molecule, though some would condense or form dimers, as those of Al and Ga do strongly. Plane-wave PAW DFT on slabs in the DFT code, with no zero-point terms. A learned potential proposed the structures, r²SCAN+rVV10 converged them, and any other method is a single point on those. This sort missed our check against the temperatures at which chlorosilanes begin to exchange Cl for F on fluoride powders, which tests only an order. Over 14 cases, the path's highest point over the free reagent in r²SCAN+rVV10 put 16 of 22 like pairs (73%) in the measured order, where the mark was 75% and chance gives 50%. No other reagent or sort of surface was tested. Si(CH₃)₄, which doesn't react, lay above SiCl₄ on 5 of the 5 fluorides that have both values, where the mark was 5 of 6. No single step's measured barrier was found. RPBE has no dispersion term, so can put a state that dispersion binds, as it does a large adsorbed molecule, far too high. The methods' agreement is therefore also counted without it. A search with twice the effort and another seed led DFT to a highest saddle or a product over 0.1 eV lower in 8 of 28 repeated cases (by up to 1.19 eV), and to another sort of outcome in 3. On bare oxides alone, it found a lower one in 4 of 7. "}, {"for": ["amorphous SiO₂ with 4.1 F per nm²", "α-cristobalite SiO₂(101) with 4.9 F per nm²", "β-Si₃N₄(0001) with 6.0 F and 6.0 NH per nm²"], "about": "A model of a step in thermal atomic layer etching. Materials and reagents are varied systematically, so this pair needn't be a known or workable etch. A star marks what is bound to the surface. Each gas is the one written molecule, though some would condense or form dimers, as those of Al and Ga do strongly. Plane-wave PAW DFT on slabs in the DFT code, with no zero-point terms. A learned potential proposed the structures, r²SCAN+rVV10 converged them, and any other method is a single point on those. This sort missed our check against the temperatures at which chlorosilanes begin to exchange Cl for F on fluoride powders, which tests only an order. Over 14 cases, the path's highest point over the free reagent in r²SCAN+rVV10 put 16 of 22 like pairs (73%) in the measured order, where the mark was 75% and chance gives 50%. No other reagent or sort of surface was tested. Si(CH₃)₄, which doesn't react, lay above SiCl₄ on 5 of the 5 fluorides that have both values, where the mark was 5 of 6. No single step's measured barrier was found. RPBE has no dispersion term, so can put a state that dispersion binds, as it does a large adsorbed molecule, far too high. The methods' agreement is therefore also counted without it. A value “on a cluster” is a hybrid's on the slab, corrected to the named method on a cluster that is cut from it, and so isn't independent of that hybrid's. A search with twice the effort and another seed led DFT to a highest saddle or a product over 0.1 eV lower in 8 of 28 repeated cases (by up to 1.19 eV), and to another sort of outcome in 3. On bare oxides alone, it found a lower one in 4 of 7. "}], "members": [{"member": "HfF₄(100)", "note": "F* + HBr → Br* + HF. Its own record lists a doubt.", "r²SCAN+rVV10": -0.7, "HSE06-D3(BJ)": -0.6, "rev-vdW-DF2": -0.5, "RPBE": 0.21, "ωB97M-V": -0.64}, {"member": "InF₃(01-12)", "note": "F* + HBr → Br* + HF.", "r²SCAN+rVV10": -0.42, "HSE06-D3(BJ)": -0.33, "rev-vdW-DF2": -0.33, "RPBE": 0.12, "ωB97M-V": -0.36}, {"member": "LaF₃(0001)", "note": "F* + HBr → Br* + HF.", "r²SCAN+rVV10": -0.52, "HSE06-D3(BJ)": -0.53, "rev-vdW-DF2": -0.42, "RPBE": 0.01, "ωB97M-V": -0.43}, {"member": "LiF(100)", "note": "F* + HBr → Br* + HF. Its own record lists a doubt.", "r²SCAN+rVV10": -0.32, "HSE06-D3(BJ)": -0.39, "rev-vdW-DF2": -0.26, "RPBE": 0.0, "ωB97M-V": -0.21}, {"member": "MgF₂(110)", "note": "F* + HBr → Br* + HF. Once the gas had left, the ligand moved to another atom. Its own record lists a doubt.", "r²SCAN+rVV10": -0.86, "HSE06-D3(BJ)": -0.83, "rev-vdW-DF2": -0.72, "RPBE": -0.24, "ωB97M-V": -0.71}, {"member": "amorphous AlOF", "note": "F* + HBr → Br* + HF. Its starting surface lies 0.2 eV above its lowest form. Its own record lists a doubt.", "r²SCAN+rVV10": -0.64, "HSE06-D3(BJ)": -0.61, "rev-vdW-DF2": -0.45, "RPBE": 0.19, "ωB97M-V": -0.54}, {"member": "amorphous Al₂O₃ with 7.2 F per nm²", "note": "F* + HBr → Br* + HF. It's on the prepared surface, which can rebuild to a lower form. Its own record lists a doubt.", "r²SCAN+rVV10": -0.6, "HSE06-D3(BJ)": -0.62, "rev-vdW-DF2": -0.53, "RPBE": -0.19, "ωB97M-V": -0.58}, {"member": "amorphous HfF₄", "note": "F* + HBr → Br* + HF. Its own record lists a doubt.", "r²SCAN+rVV10": -0.53, "HSE06-D3(BJ)": -0.45, "rev-vdW-DF2": -0.36, "RPBE": 0.22, "ωB97M-V": -0.48}, {"member": "amorphous HfO₂ with 6.7 F per nm²", "note": "F* + HBr → Br* + HF. The whole face can rebuild to a lower form. Its starting surface lies 0.2 eV above its lowest form. Its own record lists a doubt.", "r²SCAN+rVV10": -0.64, "HSE06-D3(BJ)": -0.67, "rev-vdW-DF2": -0.49, "RPBE": -0.08, "ωB97M-V": -0.46}, {"member": "amorphous SiO₂ with 4.1 F per nm²", "note": "F* + HBr → Br* + HF. It's on the prepared surface, which can rebuild to a lower form. Its own record lists a doubt.", "r²SCAN+rVV10": -0.34, "CCSD(T) on a cluster": -0.34, "HSE06-D3(BJ)": -0.38, "rev-vdW-DF2": -0.27, "RPBE": 0.24, "ωB97M-V": -0.35}, {"member": "fluorinated bixbyite In₂O₃(111), with 3.4 F per nm²", "note": "F* + HBr → Br* + HF. Its own record lists a doubt.", "r²SCAN+rVV10": -0.53, "HSE06-D3(BJ)": -0.55, "rev-vdW-DF2": -0.43, "RPBE": -0.01, "ωB97M-V": -0.51}, {"member": "fluorinated monoclinic HfO₂(-111), with 18.3 F per nm²", "note": "F* + HBr → Br* + HF. It's on the prepared surface, which can rebuild to a lower form. Its own record lists a doubt.", "r²SCAN+rVV10": -0.37, "HSE06-D3(BJ)": -0.39, "rev-vdW-DF2": -0.25, "RPBE": 0.28, "ωB97M-V": -0.39}, {"member": "fluorinated monoclinic ZrO₂(-111), with 18.0 F per nm²", "note": "F* + HBr → Br* + HF. Once the gas had left, the ligand moved to another atom. It's on the prepared surface, which can rebuild to a lower form. Its own record lists a doubt.", "r²SCAN+rVV10": -0.36, "HSE06-D3(BJ)": -0.4, "rev-vdW-DF2": -0.26, "RPBE": 0.26, "ωB97M-V": -0.37}, {"member": "fluorinated rutile SnO₂(110), with 9.3 F per nm²", "note": "F* + HBr → Br* + HF. Its own record lists a doubt.", "r²SCAN+rVV10": -0.34, "HSE06-D3(BJ)": -0.35, "rev-vdW-DF2": -0.32, "RPBE": 0.01}, {"member": "fluorinated wurtzite ZnO(10-10), with 11.9 F per nm²", "note": "F* + HBr → Br* + HF. It's on the prepared surface, which can rebuild to a lower form. Its own record lists a doubt. Its path starts with one bond already parted, for which no saddle was located.", "r²SCAN+rVV10": -0.44, "HSE06-D3(BJ)": -0.38, "rev-vdW-DF2": -0.28, "RPBE": 0.29, "ωB97M-V": -0.36}, {"member": "fluorinated α-Al₂O₃(0001), with 10.2 F per nm²", "note": "F* + HBr → Br* + HF. It's on the prepared surface, which can rebuild to a lower form. Its own record lists a doubt.", "r²SCAN+rVV10": -0.4, "HSE06-D3(BJ)": -0.39, "rev-vdW-DF2": -0.29, "RPBE": 0.2, "ωB97M-V": -0.33}, {"member": "fluorinated α-Al₂O₃(0001), with 15.3 F per nm²", "note": "F* + HBr → Br* + HF. Its own record lists a doubt.", "r²SCAN+rVV10": -0.15, "HSE06-D3(BJ)": -0.2, "rev-vdW-DF2": -0.13, "RPBE": 0.08, "ωB97M-V": -0.15}, {"member": "fluorinated β-Ga₂O₃(010), with 11.6 F per nm²", "note": "F* + HBr → Br* + HF. It's on the prepared surface, which can rebuild to a lower form. Its own record lists a doubt.", "r²SCAN+rVV10": -0.74, "HSE06-D3(BJ)": -0.67, "rev-vdW-DF2": -0.6, "RPBE": 0.01, "ωB97M-V": -0.66}, {"member": "α-AlF₃(01-12) at its fivefold site", "note": "F* + HBr → Br* + HF. Once the gas had left, the ligand moved to another atom. Its own record lists a doubt.", "r²SCAN+rVV10": -1.02, "HSE06-D3(BJ)": -0.93, "rev-vdW-DF2": -0.85, "RPBE": -0.26, "ωB97M-V": -0.86}, {"member": "α-AlF₃(01-12) at its sixfold site", "note": "F* + HBr → Br* + HF. Its own record lists a doubt.", "r²SCAN+rVV10": -1.01, "HSE06-D3(BJ)": -0.92, "rev-vdW-DF2": -0.84, "RPBE": -0.25, "ωB97M-V": -0.85}, {"member": "α-AlF₃(01-12) with one added AlF₃ unit", "note": "F* + HBr → Br* + HF. Its own record lists a doubt.", "r²SCAN+rVV10": -1.01, "HSE06-D3(BJ)": -0.93, "rev-vdW-DF2": -0.83, "RPBE": -0.25, "ωB97M-V": -0.84}, {"member": "α-cristobalite SiO₂(101) with 4.9 F per nm²", "note": "F* + HBr → Br* + HF.", "r²SCAN+rVV10": -0.23, "CCSD(T) on a cluster": -0.22, "HSE06-D3(BJ)": -0.25, "rev-vdW-DF2": -0.18, "RPBE": 0.1, "ωB97M-V": -0.23}, {"member": "β-Si₃N₄(0001) with 6.0 F and 6.0 NH per nm²", "note": "F* + HBr → Br* + HF. Its own record lists a doubt.", "r²SCAN+rVV10": -0.25, "CCSD(T) on a cluster": -0.27, "HSE06-D3(BJ)": -0.29, "rev-vdW-DF2": -0.21, "RPBE": 0.11, "ωB97M-V": -0.26}, {"member": "β-ZrF₄(100)", "note": "F* + HBr → Br* + HF. Its own record lists a doubt.", "r²SCAN+rVV10": -0.64, "HSE06-D3(BJ)": -0.56, "rev-vdW-DF2": -0.46, "RPBE": 0.25, "ωB97M-V": -0.58}, {"member": "β-ZrF₄(100) with one added ZrF₄ unit", "note": "F* + HBr → Br* + HF. Its starting surface lies 0.1 eV above its lowest form. Its own record lists a doubt.", "r²SCAN+rVV10": -0.64, "HSE06-D3(BJ)": -0.57, "rev-vdW-DF2": -0.44, "RPBE": 0.3, "ωB97M-V": -0.55}], "agreement": {"margin": 0.03, "all methods but RPBE and CCSD(T) on a cluster": {"on_each_member's_sign": {"agree": 25, "disagree": 0}, "on_each_pair's_order": {"agree": 237, "disagree": 24, "too_close_to_tell": 39}}, "all methods": {"on_each_member's_sign": {"agree": 6, "disagree": 14, "too_close_to_tell": 5}, "on_each_pair's_order": {"agree": 156, "disagree": 96, "too_close_to_tell": 48}}, "HSE06-D3(BJ) against r²SCAN+rVV10": {"on_each_member's_sign": {"agree": 25, "disagree": 0}, "on_each_pair's_order": {"agree": 249, "disagree": 7, "too_close_to_tell": 44}, "mean_difference": 0.0204, "mean_absolute_difference_as_percent_of_the_mean_size": 9.1, "mean_absolute_difference_in_changes_between_members_as_percent_of_their_mean_size": 22.6}, "rev-vdW-DF2 against r²SCAN+rVV10": {"on_each_member's_sign": {"agree": 25, "disagree": 0}, "on_each_pair's_order": {"agree": 251, "disagree": 5, "too_close_to_tell": 44}, "mean_difference": 0.12, "mean_absolute_difference_as_percent_of_the_mean_size": 21.9, "mean_absolute_difference_in_changes_between_members_as_percent_of_their_mean_size": 23.6}, "ωB97M-V against r²SCAN+rVV10": {"on_each_member's_sign": {"agree": 24, "disagree": 0}, "on_each_pair's_order": {"agree": 236, "disagree": 5, "too_close_to_tell": 35}, "mean_difference": 0.0692, "mean_absolute_difference_as_percent_of_the_mean_size": 13.2, "mean_absolute_difference_in_changes_between_members_as_percent_of_their_mean_size": 25.7}, "RPBE against r²SCAN+rVV10": {"on_each_member's_sign": {"agree": 6, "disagree": 14, "too_close_to_tell": 5}, "on_each_pair's_order": {"agree": 168, "disagree": 77, "too_close_to_tell": 55}, "mean_difference": 0.612, "mean_absolute_difference_as_percent_of_the_mean_size": 111.7, "mean_absolute_difference_in_changes_between_members_as_percent_of_their_mean_size": 82.1}, "CCSD(T) on a cluster against r²SCAN+rVV10": {"on_each_member's_sign": {"agree": 3, "disagree": 0}, "on_each_pair's_order": {"agree": 2, "disagree": 0, "too_close_to_tell": 1}, "mean_difference": -0.00333, "mean_absolute_difference_as_percent_of_the_mean_size": 3.7, "mean_absolute_difference_in_changes_between_members_as_percent_of_their_mean_size": 27.3}}}]}